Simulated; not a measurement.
{"fragment": "Al(CH3)2Cl", "formula": "AlC2H6Cl", "covered_by": "acac*, 4 in the cell, or 2.4 a nm²", "abbreviations": {"acac": "acetylacetonate, C5H7O2"}, "face": "NiAl(110)", "about": "Part of a network of reactions for the thermal atomic layer deposition of NiAl on itself. The slab was cut from the crystal at rev-vdW-DF2's lattice (a = 2.881 Å), and is 6.2 Å thick, with its lowest 50% of atoms held and Al and Ni outermost. In rev-vdW-DF2 it had the lowest surface energy of 8 endings of 5 low-index faces that aren't polar, each in its smallest cell, at chemical potentials midway between those of the film's equilibria with its two neighbouring solids. In rev-vdW-DF2's tests of this slab with Cl, CO and an adatom, a finer k-mesh than the energies' moved an energy of adsorption by up to 0.02 eV (1.2%), a wider cell (where the site was the same) by 0.01 eV (1.1%), and more held layers by 0.04 eV (2.9%), where the percentages are of those energies' mean size.", "method": "Plane-wave PAW DFT in our DFT code. rev-vdW-DF2 made the structures and vibrations, from starts that learned potentials proposed, and r²SCAN+rVV10, optB88-vdW and RPBE are single points on those structures. optB88-vdW is close kin to rev-vdW-DF2, so their agreement shows little. RPBE has no dispersion, so it binds large fragments too weakly, to the slab and to each other. A star marks what is adsorbed. Energies are electronic, with no zero-point energy unless they say so. PET-MAD ran with D3 dispersion. The slab is Al56Ni56, with its lowest 56 atoms held, in a cell of 1.64 nm² by 27.5 Å, with a dipole correction. Its k-mesh is 2×2 shifted for structures and 3×3 for energies, which are extrapolated from a Gaussian smearing of 0.2 eV. Each energy had a search for lower electronic states. rev-vdW-DF2's also tested for a magnet, and the other methods have spin only where it found one. In a bond or a structure the slab's atoms are marked (s) and the layer's (l), and z is from the slab's highest atom under the layer alone. Atoms count as bonded within 1.22 times the sum of their covalent radii plus 0.1 Å, and hollows of different stacking aren't told apart. Wavenumbers are with the slab held still, so by the reduced mass the stretch of a bond to one of its atoms is too low, by up to about half where that atom is much the lighter. The layer is held still too, so the stretch of a heavy atom's bond to one of its light atoms can be several times too low. The layer's copies are spectators, and whatever the equation names is added to them. Every structure has that same count, which stay whole on the slab but are arranged anew, and its energy is taken against the layer alone, as its own search arranged it, which needn't be the lowest way. What is added can squeeze the spectators into the rest of a small cell, which can cost more than on a wide face at this coverage. Only a metal atom that is added, bare or in a complex, may bond to spectators, and not if one of its ligands is their like. Any other bond to one counts as another species, and so as another step. Whether such a layer would form, or last at a process's temperature, isn't tested here.", "the_layer_alone_in_rev-vdW-DF2": {"copies_by_their_bonds": {"O to 1 Al (×2)": 4}}, "known_errors": ["Against 9 binding energies of H, O and small molecules on Ru, Rh and Ir, derived from measurements, the mean absolute error was 0.33 eV (29% of the mean size) in rev-vdW-DF2, 0.49 (43%) in r²SCAN+rVV10, 0.33 (29%) in optB88-vdW and 0.29 (25%) in RPBE. In rev-vdW-DF2, all of them were too strong. RPBE's error is mostly that of NH₃ and two alkanes, which it binds too weakly or not at all. In rev-vdW-DF2, 7 differences between them of over 0.2 eV (0.61 on average) were 25% off, and 100% had the right sign. So rev-vdW-DF2 missed our pass mark (0.2 eV and 25%, with differences under 50% off and 85% right in sign). Trends between faces are barely tested. No measured case had a halogen, a precursor or a large ligand, or was on Mo or a compound.", "In all 26 whole reactions that were checked against tabulated enthalpies (of metal halides, carbonyls and RuO₄), all four methods put the way from the gaseous precursor to the film too far uphill, by a mean 1.6 to 1.9 eV a molecule (47% to 57% of the mean size). Their spread doesn't show this error, and how it's shared among the steps is unknown.", "That check is of clean faces. Among spectators only two values were checked, water's binding among O on Ru and CO's barrier to burning among O on Rh (with 0.44 of a layer, against the measured 0.5), and the mean absolute error was 0.18 eV (20% of the mean size) in rev-vdW-DF2, 0.33 (37%) in r²SCAN+rVV10, 0.18 (21%) in optB88-vdW and 0.27 (30%) in RPBE. These are too few for a pass.", "A lower arrangement may exist. A fragment that is no step's reactant has seldom had such a start.", "Of 161 random states and tops on covered faces, a search twice as long from another seed found one lower by over 0.1 eV for 29 (18%), by 1.12 eV at most, and only a higher one for 25. It found one for 1 of the 2 that had none.", "In 14 random cases with no spin in the narrower cells, VASP's r²SCAN+rVV10 gave the saddles' heights over their two ends within 0.008 eV of this program's on average (1.0% of their mean size), and 0.04 eV at worst."], "search": "The learned potential PET-MAD relaxed 56 starts, and then 32 changes to the lowest. The starts brought the free molecule down onto the layer or into a hole in it, or took its poses from the clean face, so a lower form may lie behind a barrier. Some were set aside, as it broke up (1 start). Another learned potential relaxed the lowest again. DFT relaxed 6 of the proposed structures. The given state is from one that was taken from the path of a step.", "reaction": "Al(CH3)2Cl(g) → Al(CH3)2Cl*", "its_energy_eV": {"covered": {"rev-vdW-DF2": -1.09, "r²SCAN+rVV10": -1.24, "optB88-vdW": -1.25, "RPBE": 0.58, "range": "1.83 eV, 176% of their mean size (0.16 eV without RPBE)", "signs": "differ, but only by RPBE's"}, "clean": {"rev-vdW-DF2": -1.16, "r²SCAN+rVV10": -1.28, "optB88-vdW": -1.21, "RPBE": -0.26}}, "rise_from_the_clean_face_eV": {"rev-vdW-DF2": 0.07, "r²SCAN+rVV10": 0.04, "optB88-vdW": -0.04, "RPBE": 0.84, "range": "0.88 eV, 356% of their mean size (0.11 eV without RPBE)", "signs": "differ"}, "entrance": "PET-MAD pressed the molecule through the layer onto the slab and lifted it off in several ways, and DFT relaxed only the highest point of the lowest one or two, with the height of its centre held and springs that keep its bonds from stretching far, which can raise it. A point whose layer then moved by over 0.8 Å is passed over, so the easiest way in may be lower. It lay 6.6 Å from the slab, and at -0.11 eV against the free molecule in rev-vdW-DF2. So no clear barrier over the gas was seen, but the potential may hide one further in. The layer moved by up to 0.3 Å in that relaxation, so a point further in may lie higher.", "in_rev-vdW-DF2": {"bonded": "Al to 1 Ni; Cl to 1 Al", "bonded_on_the_clean_face": "Al to 1 Al and 1 Ni; Cl to 1 Al", "bonds_to_the_slab_Å": {"Al1–Ni(s)": [2.46], "Cl10–Al(s)": [2.4]}, "own_bonds_Å": {"Al1–C2": 1.99, "Al1–C6": 1.99, "Al1–Cl10": 2.46}, "bader_charge_e": -0.2, "bader_charges_e": {"Al1": 2.13, "C2": -0.67, "C6": -0.68, "Cl10": -0.84}, "work_function_eV": {"the_layer_alone": 3.18, "with_it": 3.31}, "to_the_nearest_spectators_Å": ["Cl10–H(l) 2.61", "C2–H(l) 2.67", "Al1–O(l) 2.81"], "structure_Å": "Al1 0.00 0.00 2.01; C2 0.64 1.66 2.91; H3 0.60 1.58 4.01; H4 0.05 2.53 2.60; H5 1.68 1.87 2.60; C6 -1.06 -1.31 3.08; H7 -0.84 -2.35 2.78; H8 -2.14 -1.15 2.96; H9 -0.80 -1.21 4.15; Cl10 2.15 -1.18 2.11; Ni(s) -0.02 0.30 -0.43; Al(s) 2.37 -0.49 -0.17; H(l) 3.03 0.51 3.90; H(l) 0.99 4.04 4.08; O(l) -2.47 1.33 1.86"}, "notes": ["Some of the clean face's values are from a cell of another width."], "run_times": ["a search for a fragment's layers with the learned potential PET-MAD (224 atoms): 5,037 s on 16 vCPUs (AMD EPYC).", "anneals by molecular dynamics, and relaxations with a learned potential, and not DFT (168 atoms): 86 s on one shared H100.", "relaxations with a learned potential, and not DFT, 2 runs (168 to 178 atoms): 3 to 5 s each on one shared H100.", "rev-vdW-DF2 relaxation of a slab in our DFT code, 10 runs (168 to 178 atoms): 281 to 1,368 s each on 16 vCPUs (AMD EPYC, Intel Xeon).", "rev-vdW-DF2 single point on a slab in our DFT code, with a search for lower electronic states, 6 runs (168 to 178 atoms): 87 to 991 s each on 16 vCPUs (AMD EPYC, Intel Xeon).", "a search for a fragment's poses with the learned potential PET-MAD (122 atoms): 1,490 s on 16 vCPUs (Intel Xeon).", "a search for a fragment's poses among spectators with the learned potential PET-MAD (178 atoms): 2,925 s on 16 vCPUs (AMD EPYC).", "r²SCAN+rVV10 single point on a slab in our DFT code, with a search for lower electronic states, 4 runs (168 to 178 atoms): 252 to 761 s each on 16 vCPUs (AMD EPYC, Intel Xeon).", "optB88-vdW single point on a slab in our DFT code, with a search for lower electronic states, 4 runs (168 to 178 atoms): 88 to 383 s each on 16 vCPUs (AMD EPYC, Intel Xeon).", "RPBE single point on a slab in our DFT code, with a search for lower electronic states, 4 runs (168 to 178 atoms): 69 to 116 s each on 16 vCPUs (AMD EPYC, Intel Xeon).", "rev-vdW-DF2 force constants of an adsorbate by finite differences in our DFT code, 2 runs (178 atoms): 1,353 to 1,718 s each on 16 vCPUs (Intel Xeon).", "rev-vdW-DF2 relaxation with a molecule's height held in our DFT code, with the learned potential PET-MAD choosing the steps, 2 runs (178 atoms): 887 to 969 s each on 16 vCPUs (Intel Xeon)."]}